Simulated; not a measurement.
{"title": "the first reaction of Br• near the Si–Si chain bond of (*Si)(*SiF)₂SiF, on Si(110), with one F on each top Si atom", "sort": "an etchant's first reaction at a bond", "process": "chemical etching, by neutral molecules or atoms in a vacuum, with no ions, light or solvent", "equation": "the surface + Br(g) → Br (on its neighbour Si58), with the surface's Si40–Si58 parted", "notation": "A star marks an atom that is bound to the rest of the solid, a dot a dangling bond, and (g) one molecule or atom in the gas.", "surface": "Si(110), with one F on each top Si atom. It was made from the H-ended face, with F in place of each H.", "molecules": ["Br, bromine atom"], "method": {"slab": "The slab was cut from the bulk crystal, with 5 atomic layers and an H-capped back. The lowest layer and its H are held. For this record DFT relaxed all but the 24 held atoms of the slab's 84 (Si₆₀H₁₂F₁₂), in a periodic cell of 11.53 by 10.87 Å at 90° (1.25 nm²) that is 25 Å high.", "dft": "Plane-wave PAW DFT, with a cutoff of 570 eV (around which the plane waves fade out), a 2×2 mesh of k-points shifted from Γ by 0.5 and 0.5 of a step, Gaussian smearing of 0.01 eV and a dipole correction. Each gas is one molecule in a box, at the same cutoff. Structures were converged on r²SCAN+rVV10's own forces, to 0.03 eV/Å unless a doubt says otherwise, by our optimiser, in which a learned potential only chooses the next point. Each energy is then a single point with a search for lower electronic states, magnetic ones included. The values in HSE06-D3(BJ), rev-vdW-DF2 and RPBE are such single points on r²SCAN+rVV10's structures, and not those methods' own minima or saddles. RPBE has no dispersion term, so can put a state that dispersion binds, as it does a large adsorbed molecule, far too high.", "search": "Paths were searched with the potential PET-MAD (PET-MAD-S 1.6, learned from r²SCAN without spin), with D3(BJ) added. From 3 choices of reacting atoms it relaxed 80 poses with the bonds half made, tried to climb from 2 of them to saddles, and drove the bonds from 10 other starts, and found 10 paths, repeats included. The choices were of these sorts: at the reacting atom; at its neighbour. One of the lowest paths was then tried in DFT. A lower path, or another reaction altogether, may exist. Any barrier between the gas and the path's start wasn't searched for in DFT. Beside those counts, a second search from 22 new starts, with another learned potential, offered DFT one further path. Paths that begin after some other reaction were refused.", "clusters": "A value “on a cluster” is the slab's in HSE06-D3(BJ), plus the named method's less HSE06-D3(BJ)'s on H15BrFSi7, which is cut from each structure around the reacting atoms, with H on its 15 cut bonds. A gas is its own cluster. Those runs are the DFT code's, all-electron and scalar-relativistic, with the functionals in x2c-TZVPPall with added diffuse functions, and with no counterpoise correction. CCSD(T) is on restricted Hartree–Fock orbitals, with a frozen core and frozen natural orbitals, in x2c-TZVPPall, and MP2 adds the step to x2c-QZVPPall with diffuse functions, without extrapolating. Whatever the cluster leaves out, such as most of a molecule's binding by dispersion, stays the hybrid's. As a test of the cut, the change from r²SCAN+rVV10 to HSE06-D3(BJ) in the reaction energy differs by 0.01 eV between cluster and slab, or 1% of that value.", "zero_point_terms": "They are harmonic, from the vibrations of 6 atoms at and around the reacting bonds, with all the others held.", "warnings": "The optimiser's points go through the program's interface for dynamics, which can warn of a trajectory's energy whenever the search jumps to an unrelated structure. A real change of electronic state at a given structure shows against its single point, and is then listed as a doubt."}, "known_errors": ["For five abstractions of H from silanes and germane by H or Br atoms in the gas, whose measured activation energies are 0.03 to 0.22 eV, r²SCAN+rVV10 and HSE06-D3(BJ) gave no barrier, and CCSD(T) on r²SCAN+rVV10's paths was 67% too low, so all missed our mark. The highest step of one atom's removal didn't predict the measured activation energies of eight whole etches of Si and SiO₂, and missed our mark. Three of those, all by halogens or their atoms, had a stage for which no path to a stable product was found, and the other five were off by 0.8 eV on average (about 80%).", "In a random 44 steps with a whole barrier, a harder search from another seed moved that by a mean 0.04 eV (3%), and lowered no highest saddle by over 0.05 eV, but in two it found only a barrier 0.3 or 0.5 eV (5 or 48%) higher. Of eight with a partial or stray path, it lowered one by 1.05 eV (75% of those barriers' mean). Of 11 with no barrier, it gave a saddle in one. ", "Energies are electronic ones, extrapolated to no smearing, with no zero-point, thermal or entropy terms and no spin–orbit coupling. They hold for this slab and coverage, and the slab's size wasn't varied for this case.", "Only this bond was searched, so the etchant may react more easily at another. "], "doubts": ["Semilocal DFT spreads an unpaired electron too widely, which usually lowers a radical's barriers, and can remove them.", "Spin–orbit coupling is left out. It lowers a free halogen atom more than a bound one, so energies from the gas are too low, slightly for Cl and most for I.", "Some of these results are doubtful; see the notes after them."], "reacting_bonds": {"mechanism_searched": "A search for the cleavage of just this bond found no path from the whole etchant and surface. So this one asked only for the radical's binding to either of its atoms, and the equation tells what followed.", "how_the_search_began": "at its neighbour", "bonds_to_form": ["Si58–Br85"]}, "outcome": "No barrier was found along this path. DFT followed it downhill to the reacted state. It starts 0.15 eV below the reactants apart, with the gas's nearest atom 3.5 Å from one of the surface's.", "values": [{"quantity": "barrier from the path's start to its end", "definition": "No saddle was found, in r²SCAN+rVV10. The other methods didn't test that.", "eV": {"r²SCAN+rVV10": 0.0}}, {"quantity": "reaction energy", "definition": "The energy of the path's end less that of the reactants apart. It's negative where the step releases energy. The product is the minimum in which this path ends, and may not be the lowest.", "eV": {"r²SCAN+rVV10": -1.3, "CCSD(T) on a cluster": -1.05, "HSE06-D3(BJ)": -1.17, "rev-vdW-DF2": -1.21, "RPBE": -0.8, "ωB97M-V on a cluster": -1.08}, "agreement": "The slab's 3 methods with dispersion agree on the sign, and span 0.13 eV, or 10% of r²SCAN+rVV10's value. RPBE, without dispersion, has the same sign as r²SCAN+rVV10.", "zero_point_term_to_add_eV": {"r²SCAN+rVV10": 0.01}}], "states": {"about": "All of these are r²SCAN+rVV10's, unless a key names another method. An atom's number is its place in the cell, and a bonded neighbour is any atom within about 1.3 times the sum of the covalent radii, which at a saddle can be a mere contact. Energies count from the surface before the step, with any arriving gas far away. Bader's charges are left out where their basins were doubtful, and on a slab with covalent bonds between like atoms, where their signs can mislead. Löwdin's are on another scale, and are too positive by the electrons that their orbitals miss, as their mean shows. Atoms' moments are Hirshfeld's. A slab's gap and edges are those of the whole thin slab at its k-points, surface states and underside included, so they aren't the material's own. Those points omit Γ, so they can overstate even the slab's gap, and serve only to compare states. The dipole is the whole cell's, and is positive where its positive end is on top.", "in_order": [{"state": "the surface before the step", "is": "a minimum", "bonded_neighbours_Å": {"Si58": "F82 1.60, Si51 2.35, Si49 2.35, Si40 2.36"}, "loewdin_charges_e": {"Si58": 0.64, "mean of all atoms": 0.05}, "gap_eV": {"r²SCAN+rVV10": 1.99, "HSE06-D3(BJ)": 2.42}, "band_edges_from_the_vacuum_eV": {"r²SCAN+rVV10": {"highest_filled": -6.98, "lowest_empty": -5.0}, "HSE06-D3(BJ)": {"highest_filled": -7.35, "lowest_empty": -4.93}}, "dipole_e_Å": -1.2}, {"state": "the arriving gas", "is": "an atom of Br", "bonded_neighbours_Å": {"Br85": "none"}, "loewdin_charges_e": {"Br85": 0.01, "mean of all atoms": 0.01}, "moments_muB": {"molecule": 1.0, "Br85": 1.0}}, {"state": "the path's start", "is": "no minimum, but the point from which DFT's free relaxation began, as the potential's search placed it", "energy_eV": -0.15, "lengths_Å": {"Si58–Br85": 4.19}}, {"state": "the path's end", "is": "a minimum", "energy_eV": -1.3, "lengths_Å": {"Si58–Br85": 2.2}, "bonded_neighbours_Å": {"Si58": "F82 1.61, Br85 2.20, Si51 2.36, Si49 2.36", "Br85": "Si58 2.20"}, "loewdin_charges_e": {"Si58": 0.82, "Br85": -0.1, "mean of all atoms": 0.05}, "moments_muB": {"cell": 1.0, "Si40": 0.5}, "gap_eV": {"r²SCAN+rVV10": 1.1, "HSE06-D3(BJ)": 1.46}, "dipole_e_Å": -1.09, "other_bonds_since_the_reactants": "Si40–Si58 parted"}]}, "structures": {"about": "Positions in Å of the reacting groups and the atoms that hold them, with the vacuum along +z. The minima and saddles are r²SCAN+rVV10's. The slab is periodic in its plane, so two bonded atoms may be printed a cell apart.", "the path's start": "Si40 7.69 6.78 12.97; Si49 5.77 4.08 14.91; Si51 9.61 4.08 14.91; Si58 7.69 5.43 14.92; F82 7.69 6.41 16.18; Br85 7.67 4.34 18.97", "the path's end": "Si40 7.69 6.85 12.85; Si49 5.69 3.97 14.99; Si51 9.69 3.97 14.99; Si58 7.69 4.90 15.83; F82 7.69 6.51 15.72; Br85 7.69 4.42 17.97"}, "notes_on_the_results": {"doubts": ["By the path's end, Si40–Si58 parted too. The search didn't ask for that, and the energies include it."]}, "run_times": ["r²SCAN+rVV10 relaxation, with the learned potential PET-MAD choosing the steps, 7 runs (84 to 85 atoms): 39 to 1,659 s each on 16 vCPUs (AMD EPYC, Intel Xeon).", "r²SCAN+rVV10 single point, with a search for lower electronic states, 9 runs (84 to 85 atoms): 137 to 435 s each on 16 vCPUs (AMD EPYC, Intel Xeon).", "search for the step's paths with the learned potential PET-MAD and D3(BJ), 2 runs (85 atoms): 219 to 760 s each on 16 vCPUs (Intel Xeon).", "starts for a second search with the learned potential PET-MAD and D3(BJ), 2 runs (85 atoms): 93 to 177 s each on 8 vCPUs (AMD EPYC).", "searches for saddles and their ends with a learned potential, and not DFT, 2 runs (85 atoms): 23 to 144 s each on one shared H100.", "r²SCAN+rVV10 relaxation of a molecule in the DFT code, with the learned potential PET-MAD choosing the steps (1 atoms): 313 s on 8 vCPUs (AMD EPYC 9755).", "r²SCAN+rVV10 single point of a molecule in the DFT code, with a search for lower electronic states (1 atoms): 397 s on 8 vCPUs (AMD EPYC 9755).", "r²SCAN+rVV10 search for saddles and their ends in the DFT code, with the learned potential PET-MAD choosing the steps, 3 runs (85 atoms): 990 to 27,790 s each on 16 vCPUs (Intel Xeon).", "search for the lowest product with the learned potential PET-MAD and D3(BJ) (85 atoms): 154 s on 16 vCPUs (Intel Xeon).", "rev-vdW-DF2 single point of a molecule in the DFT code, with a search for lower electronic states (1 atoms): 193 s on 8 vCPUs (AMD EPYC 9755).", "RPBE single point of a molecule in the DFT code, with a search for lower electronic states (1 atoms): 119 s on 8 vCPUs (Intel Xeon).", "HSE06-D3(BJ) single point of a molecule in the DFT code, with a search for lower electronic states (1 atoms): 175 s on 8 vCPUs (Intel Xeon).", "rev-vdW-DF2 single point, with a search for lower electronic states, 3 runs (84 to 85 atoms): 92 to 231 s each on 16 vCPUs (Intel Xeon).", "RPBE single point, with a search for lower electronic states, 3 runs (84 to 85 atoms): 77 to 141 s each on 16 vCPUs (Intel Xeon).", "HSE06-D3(BJ) single point, with a search for lower electronic states, 3 runs (84 to 85 atoms): 16 to 20 s each on one H100.", "r²SCAN+rVV10 force constants by finite differences in the DFT code, 4 runs (84 to 85 atoms): 564 to 1,464 s each on 16 vCPUs (AMD EPYC, Intel Xeon).", "r²SCAN+rVV10 force constants by finite differences in the DFT code (1 atoms): 215 s on 8 vCPUs (AMD EPYC 9755).", "single points on a second search's paths with the learned potential PET-MAD and D3(BJ) (85 atoms): 34 s on 4 vCPUs (Intel Xeon).", "single points of a molecule or a capped cluster in HSE06-D3(BJ), ωB97M-V, r²SCAN+rVV10, in a triple-zeta basis, in the DFT code, 3 runs (1 to 24 atoms): 3 to 105 s each on 8 vCPUs (AMD EPYC, Intel Xeon).", "CCSD(T) of a molecule or a capped cluster in a triple-zeta basis, with MP2 in a quadruple-zeta one, in the DFT code (23 atoms): 307 s on 16 vCPUs (Intel Xeon).", "CCSD(T) of a molecule or a capped cluster in a triple-zeta basis, with MP2 in a quadruple-zeta one, in the DFT code (1 atoms): 4 s on 8 vCPUs (AMD EPYC).", "CCSD(T) of a molecule or a capped cluster in a triple-zeta basis, with MP2 in a quadruple-zeta one, in the DFT code (24 atoms): 426 s on 32 vCPUs (Intel Xeon).", "search for open lines to the bond with the learned potential PET-MAD and D3(BJ) (85 atoms): 940 s on 16 vCPUs (AMD EPYC).", "r²SCAN+rVV10 search for a direct attack in the DFT code, with the learned potential PET-MAD choosing the steps, 5 runs (85 atoms): 2,081 to 4,489 s each on 16 vCPUs (Intel Xeon).", "search for an intact product with the learned potential PET-MAD and D3(BJ) (85 atoms): 263 s on 16 vCPUs (AMD EPYC)."]}